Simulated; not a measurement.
{"formula": "Ag2SiS3", "space_group": "P2_1/c", "property": "Raman spectrum", "method": {"name": "harmonic modes at Γ, from force constants, Born charges and Raman tensors by perturbation theory in r²SCAN, with Placzek's formula for a powder's areas at 532 nm and 300 K, off resonance", "program": "The DFT code, with our own scripts for the modes, their symmetries and their areas", "known_error": "In our tests on 40 insulators, half of 110 measured Raman lines were met within 1.4%, and nine in ten within 7%; the line of largest area was the one that is measured strongest in 8 of 10 crystals (whose spectra we took from memory), and no efficiency was set against a measured one."}, "notes": ["Strongest means of largest area. Widths aren't calculated, and a narrow line may stand taller.", "Only a few kinds of bond are examined in naming a mode's motion, so it may also stretch others.", "The remaining notes are on the crystal's structure and ground state.", "r²SCAN puts Cu's and Ag's filled d levels too high, so such a compound's gap is typically 0.6 to 1.1 eV too narrow, and can close."], "caution": "Some of these results are doubtful; see the notes after them.", "structure": {"cell": {"a": 6.64, "b": 6.655, "c": 13.234, "beta": 118.14}, "sites": [["Ag", "4e", 0.0109, 0.1094, 0.3932], ["Ag", "4e", 0.2572, 0.5299, 0.7519], ["Si", "4e", 0.3441, 0.6547, 0.4992], ["S", "4e", 0.0582, 0.7493, 0.3481], ["S", "4e", 0.3483, 0.1704, 0.0204], ["S", "4e", 0.3896, 0.7024, 0.1494]], "relaxed_in": "r²SCAN", "starting_structure": "a calculated one from the Materials Project"}, "values": {"lines_allowed_by_symmetry": 36, "strongest_line_cm-1": 405, "strongest_line_percent_of_area": 36, "strongest_line_efficiency_1e-9_per_cm_per_sr": 970, "total_efficiency_1e-9_per_cm_per_sr": 2700, "lines": [{"frequency_cm-1": 30, "symmetry": "Bg", "area_percent_of_strongest": null, "kinetic_energy_and_motion": "Ag 83%"}, {"frequency_cm-1": 31, "symmetry": "Ag", "area_percent_of_strongest": null, "kinetic_energy_and_motion": "Ag 93%"}, {"frequency_cm-1": 35, "symmetry": "Ag", "area_percent_of_strongest": null, "kinetic_energy_and_motion": "Ag 94%"}, {"frequency_cm-1": 40, "symmetry": "Bg", "area_percent_of_strongest": null, "kinetic_energy_and_motion": "Ag 86%"}, {"frequency_cm-1": 40, "symmetry": "Ag", "area_percent_of_strongest": null, "kinetic_energy_and_motion": "Ag 80%, S 18%"}, {"frequency_cm-1": 47, "symmetry": "Bg", "area_percent_of_strongest": null, "kinetic_energy_and_motion": "Ag 93%"}, {"frequency_cm-1": 50, "symmetry": "Ag", "area_percent_of_strongest": null, "kinetic_energy_and_motion": "Ag 88%"}, {"frequency_cm-1": 61, "symmetry": "Bg", "area_percent_of_strongest": 4, "kinetic_energy_and_motion": "Ag 90%"}, {"frequency_cm-1": 62, "symmetry": "Ag", "area_percent_of_strongest": 9, "kinetic_energy_and_motion": "Ag 89%"}, {"frequency_cm-1": 67, "symmetry": "Bg", "area_percent_of_strongest": 11, "kinetic_energy_and_motion": "Ag 98%"}, {"frequency_cm-1": 75, "symmetry": "Ag", "area_percent_of_strongest": 2, "kinetic_energy_and_motion": "Ag 77%, S 18%"}, {"frequency_cm-1": 84, "symmetry": "Bg", "area_percent_of_strongest": "<1", "kinetic_energy_and_motion": "Ag 85%"}, {"frequency_cm-1": 116, "symmetry": "Ag", "area_percent_of_strongest": 1, "kinetic_energy_and_motion": "S 60%, Ag 26%; turns Si₂S₆ groups"}, {"frequency_cm-1": 128, "symmetry": "Bg", "area_percent_of_strongest": "<1", "kinetic_energy_and_motion": "S 66%, Ag 23%; turns Si₂S₆ groups"}, {"frequency_cm-1": 146, "symmetry": "Ag", "area_percent_of_strongest": 4, "kinetic_energy_and_motion": "S 65%, Si 20%, Ag 15%; turns Si₂S₆ groups"}, {"frequency_cm-1": 161, "symmetry": "Bg", "area_percent_of_strongest": "<1", "kinetic_energy_and_motion": "S 81%; turns Si₂S₆ groups"}, {"frequency_cm-1": 164, "symmetry": "Ag", "area_percent_of_strongest": 10, "kinetic_energy_and_motion": "S 83%"}, {"frequency_cm-1": 165, "symmetry": "Bg", "area_percent_of_strongest": "<1", "kinetic_energy_and_motion": "S 67%, Si 23%; turns Si₂S₆ groups"}, {"frequency_cm-1": 183, "symmetry": "Ag", "area_percent_of_strongest": 17, "kinetic_energy_and_motion": "S 87%; bends Si₂S₆ groups"}, {"frequency_cm-1": 184, "symmetry": "Bg", "area_percent_of_strongest": 17, "kinetic_energy_and_motion": "S 90%; bends Si₂S₆ groups"}, {"frequency_cm-1": 204, "symmetry": "Bg", "area_percent_of_strongest": "<1", "kinetic_energy_and_motion": "S 74%, Si 18%; bends Si₂S₆ groups"}, {"frequency_cm-1": 204, "symmetry": "Ag", "area_percent_of_strongest": 2, "kinetic_energy_and_motion": "S 73%, Si 19%; bends Si₂S₆ groups"}, {"frequency_cm-1": 245, "symmetry": "Ag", "area_percent_of_strongest": 12, "kinetic_energy_and_motion": "S 85%; bends Si₂S₆ groups"}, {"frequency_cm-1": 253, "symmetry": "Bg", "area_percent_of_strongest": 18, "kinetic_energy_and_motion": "S 85%; bends Si₂S₆ groups"}, {"frequency_cm-1": 276, "symmetry": "Ag", "area_percent_of_strongest": 4, "kinetic_energy_and_motion": "S 78%, Si 17%; bends Si₂S₆ groups"}, {"frequency_cm-1": 278, "symmetry": "Bg", "area_percent_of_strongest": 8, "kinetic_energy_and_motion": "S 76%, Si 23%; bends Si₂S₆ groups"}, {"frequency_cm-1": 281, "symmetry": "Bg", "area_percent_of_strongest": "<1", "kinetic_energy_and_motion": "S 83%; bends Si₂S₆ groups"}, {"frequency_cm-1": 283, "symmetry": "Ag", "area_percent_of_strongest": 31, "kinetic_energy_and_motion": "S 76%, Si 23%; bends Si₂S₆ groups"}, {"frequency_cm-1": 393, "symmetry": "Ag", "area_percent_of_strongest": 3, "kinetic_energy_and_motion": "Si 51%, S 49%; stretches Si–S antisymmetrically"}, {"frequency_cm-1": 394, "symmetry": "Bg", "area_percent_of_strongest": "<1", "kinetic_energy_and_motion": "Si 51%, S 49%; stretches Si–S antisymmetrically"}, {"frequency_cm-1": 402, "symmetry": "Bg", "area_percent_of_strongest": 5, "kinetic_energy_and_motion": "S 100%; stretches Si–S symmetrically"}, {"frequency_cm-1": 405, "symmetry": "Ag", "area_percent_of_strongest": 100, "kinetic_energy_and_motion": "S 100%; stretches Si–S symmetrically"}, {"frequency_cm-1": 542, "symmetry": "Ag", "area_percent_of_strongest": 5, "kinetic_energy_and_motion": "Si 64%, S 36%; stretches Si–S"}, {"frequency_cm-1": 543, "symmetry": "Bg", "area_percent_of_strongest": 3, "kinetic_energy_and_motion": "Si 65%, S 35%; stretches Si–S"}, {"frequency_cm-1": 551, "symmetry": "Ag", "area_percent_of_strongest": 5, "kinetic_energy_and_motion": "Si 62%, S 38%; stretches Si–S"}, {"frequency_cm-1": 552, "symmetry": "Bg", "area_percent_of_strongest": 1, "kinetic_energy_and_motion": "Si 63%, S 37%; stretches Si–S"}], "optical_modes_by_where_symmetry_allows_them": {"Raman": "18Ag + 18Bg", "infrared": "17Au + 16Bu"}, "mean_electronic_permittivity": 5.81}, "ground_state": {"method": "r²SCAN", "program": "dft", "energy_above_hull_meV_per_atom": 3, "magnetic_order": "none"}, "notes_on_the_results": {"notes": ["Its lines under 50 cm⁻¹ aren't counted among the strongest, in the shares or in the efficiencies. They lie close to the laser's own line, and their areas go nearly as the inverse square of an unsure frequency. As calculated, and in percent of the strongest line above 50 cm⁻¹, those areas are 2 at 30, 30 at 31, 4 at 35, under 1 at 40, 10 at 40, 6 at 47 and 8 at 50 cm⁻¹.", "In the vibration at 405 cm⁻¹, with the largest move of an atom taken as 0.1 Å, the first-order changes of length include +0.04 to +0.08 Å for Si–S (2.09 to 2.18 Å long, and changing most at 2.18) and −0.08 to −0.01 Å for Ag–S (2.52 to 2.67 Å long, and changing most at 2.54).", "For the three strongest lines above 50 cm⁻¹, the sites with at least 15% of the kinetic energy are: S2 (70%) and S1 (16%) in the Ag line at 405 cm⁻¹; S3 (41%), S1 (24%) and Si (23%) in the Ag line at 283 cm⁻¹; S1 (43%) and S3 (30%) in the Bg line at 253 cm⁻¹. An element's sites are numbered in the structure's order.", "With a least direct gap of only 2.04 eV in r²SCAN, the Raman strengths are rough, and in our test a gap of 1.2 eV gave ZnO the wrong strongest line. They grow fast as a gap narrows, so any error in the gap shows in them, and a laser of 2.33 eV that is near the real gap, or above it, gives other strengths, by resonance.", "A separate calculation of its harmonic spectrum, by frozen waves, found no imaginary mode at its own wavevectors.", "The remaining notes are on the crystal's structure and ground state.", "Learned potentials relaxed some other structures of this formula and put them higher, and DFT didn't calculate them, so one may still be lower."]}, "run_times": {"this_property": ["r²SCAN DFPT Γ-point phonons, permittivity and Born charges with their ground state (24 atoms, 36 k-points, further k-points of its own for the field's response): 8 s on one H100 GPU.", "r²SCAN DFPT Raman tensors and χ⁽²⁾ with their ground state (24 atoms, 32 k-points, 75-point k-mesh for the density and further k-points of its own for the field's response): 9.8 min on 16 vCPUs (AMD EPYC).", "Together these used 2.6 vCPU-hours and 8 s of an H100."]}}